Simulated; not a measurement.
{"material": "amorphous Mg₇₀Zn₃₀", "nominal_atomic_percent": {"Mg": 70.0, "Zn": 30.0}, "how_its_cells_were_made": "The learned potential PET-MAD-S 1.6 cooled 6 melts of about 100 atoms (starting temperature 1100 to 1200 K) at 13 to 14 K/ps, with its pressure corrected to DFT's, to 45% of their starting temperature, and then to 300 K in a few ps. VASP, in r²SCAN at one k-point, without spin, then relaxed each glass's atoms and volume at 0 K. So fast a quench leaves more disorder than a real glass has, and the composition may really crystallise or unmix.", "cell": "Number 2 of 6. One cell's values scatter about the glass's.", "atoms_in_the_cell": {"Mg": 70, "Zn": 30}, "structure": {"method": "A learned potential's quench, relaxed in r²SCAN by VASP.", "cubic_cell_side_angstrom": 12.602, "positions_angstrom": {"Mg": [[7.24, 0.76, 12.34], [0.5, 8.86, 11.36], [11.53, 0.71, 5.74], [0.21, 10.64, 5.8], [8.66, 12.46, 6.24], [10.31, 0.93, 10.87], [4.32, 6.27, 6.87], [5.45, 0.36, 4.96], [4.47, 1.63, 11.3], [10.25, 10.42, 10.94], [4.83, 3.41, 1.07], [2.35, 2.09, 8.73], [10.64, 4.11, 9.74], [5.94, 11.23, 7.39], [9.98, 3.19, 4.35], [2.95, 2.91, 3.65], [9.82, 6.34, 3.14], [10.53, 7.29, 10.97], [5.48, 1.52, 8.47], [8.06, 12.24, 9.35], [1.61, 7.78, 6.07], [2.22, 7.23, 2.97], [3.23, 10.64, 6.2], [11.13, 11.73, 8.3], [7.7, 1.14, 3.14], [7.28, 10.22, 4.84], [0.14, 5.16, 4.24], [8.87, 9.78, 7.82], [7.44, 2.48, 6.14], [4.59, 10.58, 3.18], [7.32, 10.73, 1.84], [2.86, 6.99, 12.58], [7.93, 2.67, 9.82], [2.33, 6.8, 9.29], [7.49, 5.49, 5.34], [7.97, 5.69, 10.62], [4.52, 8.28, 4.82], [9.8, 2.07, 1.17], [4.47, 3.24, 6.22], [1.61, 4.5, 1.46], [6.04, 6.03, 0.4], [5.25, 6.89, 9.91], [4.78, 5.49, 3.48], [12.15, 12.47, 0.66], [12.18, 6.88, 1.28], [7.66, 4.28, 2.41], [1.88, 4.71, 6.77], [12.48, 2.78, 11.93], [12.22, 6.4, 8.2], [11.96, 8.47, 3.95], [9.86, 4.96, 0.15], [11.18, 9.72, 1.23], [0.3, 5.71, 11.35], [4.89, 0.53, 1.81], [8.62, 8.02, 0.55], [2.32, 12.58, 4.11], [6.97, 7.65, 3.12], [1.33, 9.73, 8.53], [6.59, 8.07, 7.16], [9.23, 6.81, 8.12], [2.2, 1.48, 0.78], [2.84, 4.17, 11.3], [0.81, 12.29, 10.49], [3.44, 11.81, 9.05], [2.11, 10.04, 1.2], [0.03, 1.87, 3.13], [11.83, 3.52, 6.91], [6.57, 4.72, 8.1], [3.57, 9.42, 10.87], [10.15, 12.0, 3.19]], "Zn": [[8.92, 7.95, 5.48], [6.15, 9.68, 9.52], [5.71, 2.86, 3.77], [8.14, 8.4, 10.25], [9.25, 9.16, 3.12], [1.38, 2.06, 5.78], [5.63, 4.11, 10.71], [7.47, 3.54, 12.4], [4.61, 8.2, 1.73], [1.11, 12.54, 7.53], [0.81, 4.17, 9.29], [9.43, 11.91, 0.49], [3.89, 4.36, 8.78], [2.04, 9.75, 3.99], [5.62, 11.94, 10.55], [9.18, 4.15, 7.35], [12.23, 1.76, 9.04], [9.83, 1.72, 8.0], [6.06, 8.55, 12.04], [7.53, 10.62, 11.69], [10.12, 10.31, 5.32], [10.53, 5.82, 5.83], [11.38, 8.96, 9.03], [3.15, 11.94, 11.93], [11.25, 8.42, 6.62], [4.98, 10.64, 0.45], [4.04, 8.84, 8.07], [3.45, 0.68, 6.71], [11.45, 4.1, 2.06], [0.17, 11.23, 3.06]]}}, "density": {"method": "The volume that VASP's r²SCAN gave after the learned potential's quench.", "known_error": "Against 31 measured amorphous metals it was 3% high on average, and its root-mean-square error in a change was 9%.", "g_per_cm3": 3.04}, "resistivity": {"method": "Calculated by the Kubo–Greenwood formula, in r²SCAN without spin, by our plane-wave PAW DFT code, at 500 eV on a shifted 3×3×3 mesh. The formula's delta function is broadened to a half-width of 0.1 eV at 1/e of its height. The conductivity is averaged over the axes. The structure is VASP's relaxed one, with no thermal motion, so the temperature enters only by the Fermi function. Spin–orbit coupling, localisation beyond the cell, and a real sample's impurities, voids and surfaces are left out.", "known_error": "It narrowly missed our bar on 93 measured amorphous metals with under 40% of Mn, Fe and Co. It was about 10% low on average, and the root-mean-square error of the logarithm was 26% (32% among films), against 53% for one constant. By a split made afterwards, the 71 that are based on transition metals give 21% against 28%, with 83% of clearly different pairs in the right order, where our bar is 85%. All ten that measure over 300 µΩ cm came out at 0.4 to 0.7 of that. Only one of the 93 held nitrogen, and none was a boride or phosphide of an early transition metal.", "cautions": ["Some of these results are doubtful; see the notes after them."], "at_300_k_microohm_cm": 46.2, "at_other_broadenings_microohm_cm": {"0.05 eV": 58.0, "0.2 eV": 48.0, "0.4 eV": 54.1}, "notes_on_the_results": {"cautions": ["In this cell, the program found no broadening at which the conductivity is level at 300 K.", "Halving or doubling the broadening changes it by over a fifth, so it isn't converged.", "Among the 16 checked alloys that were calculated at under 100 µΩ cm, one constant did nearly as well as this method (27% against 24%), and so good a conductor can need a larger cell."]}}, "density_of_states": {"method": "Our sums over the same levels, in r²SCAN without spin, by our plane-wave PAW DFT code, each broadened by exp(−x²/s²) with s = 0.15 eV, and counting both spins.", "known_error": "It wasn't checked against measurements. A measured Sommerfeld coefficient is larger than the bare one, by the electrons' coupling to vibrations and spins.", "at_the_fermi_level_per_ev_and_atom": 0.35}, "run_times": ["r²SCAN ground state and Kubo–Greenwood sums in our DFT code (100 atoms): 208 s on 16 vCPUs (AMD EPYC)."]}